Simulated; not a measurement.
{"formula": "Ca6Mg2Ir", "space_group": "Fm-3m", "property": "Mössbauer parameters", "of": {"nucleus": "193Ir"}, "method": {"name": "r²SCAN", "program": "dft", "known_error": "In our tests its isomer shifts missed 7 measured ones by 0.12 mm/s on average, of a range of 2.5, but none was in an alloy."}, "notes": ["The parameters are for atoms at rest. They are calculated with harder PAW data than usual. Velocities are for the γ ray of 73 keV.", "The isomer shift is against Ir metal, from the density at the nucleus by a straight line that is fitted to the measured shifts of 7 sites. So few sites make the known error itself unsure, and five of them are complex ions, which we calculated in salts of our own choice.", "The values leave out spin–orbit coupling."], "values": {"sites": {"Ir": {"isomer_shift_mm_per_s": 3.55, "quadrupole_splitting_mm_per_s": 0}}}, "structure": {"cell": {"a": 10.82}, "sites": [["Ca", "24e", 0.2497, 0, 0], ["Mg", "8c", 0.25, 0.25, 0.25], ["Ir", "4a", 0, 0, 0]], "relaxed_in": "r²SCAN", "starting_structure": "a calculated one from the Alexandria database"}, "ground_state": {"method": "r²SCAN", "program": "dft", "energy_above_hull_meV_per_atom": 79, "magnetic_order": "none"}, "notes_on_the_results": {"notes": ["By Löwdin's projections, Ir's d orbitals hold 8.43 electrons. These counts move charge from anions to cations, so they compare only between sites with like neighbours, and to about 0.03 electron."]}, "run_times": {"this_property": ["r²SCAN single point with electric field gradients (9 atoms, 11×11×11 k-mesh, 800 eV cutoff): 19 s on 16 vCPUs (AMD EPYC).", "r²SCAN single point with electric field gradients (9 atoms, 9×9×9 k-mesh, 800 eV cutoff): 49 s on 4 vCPUs (AMD EPYC).", "r²SCAN single point (9 atoms, 7×7×7 k-mesh): 10 s on 4 vCPUs (AMD EPYC).", "Together these used 9.0 vCPU-minutes."]}}